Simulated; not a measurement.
{"formula": "La3Mg2Zn7", "space_group": "R-3m", "property": "electric field gradients and quadrupole couplings", "method": {"name": "r²SCAN", "program": "dft", "known_error": "In our tests on 74 crystals, 83 quadrupole couplings of various elements lay typically 10% from the measured ones, and within 25% four times in five, though small ones can be far off."}, "notes": ["The gradients are for atoms at rest. Vzz is the tensor's principal value of largest size. A coupling is the size of eQVzz/h, for the isotope's tabulated quadrupole moment Q (Stone, IAEA, INDC(NDS)-0833, 2021). A site's number counts its element's sites in the structure's order."], "caution": "Some of these results are doubtful; see the notes after them.", "values": {"sites": {"La1": {"Vzz_1e21_V_per_m2": 3.29, "asymmetry": 0.0, "Vzz_axis": "along c", "isotope": "139La", "quadrupole_coupling_size_MHz": 16.4, "highest_NQR_line_MHz": 3.51}, "La2": {"Vzz_1e21_V_per_m2": -1.47, "asymmetry": 0.0, "Vzz_axis": "along c", "isotope": "139La", "quadrupole_coupling_size_MHz": 7.35, "highest_NQR_line_MHz": 1.57}, "Mg": {"Vzz_1e21_V_per_m2": -0.47, "asymmetry": 0.0, "isotope": "25Mg", "quadrupole_coupling_size_MHz": 2.26, "highest_NQR_line_MHz": 0.677}, "Zn1": {"Vzz_1e21_V_per_m2": 1.59, "asymmetry": 0.0, "isotope": "67Zn", "quadrupole_coupling_size_MHz": 4.7, "highest_NQR_line_MHz": 1.41}, "Zn2": {"Vzz_1e21_V_per_m2": 2.2, "asymmetry": 0.06, "isotope": "67Zn", "quadrupole_coupling_size_MHz": 6.48, "highest_NQR_line_MHz": 1.94}}}, "structure": {"cell": {"a": 5.683, "c": 26.693}, "sites": [["La", "3a", 0, 0, 0], ["La", "6c", 0, 0, 0.1407], ["Mg", "6c", 0, 0, 0.3336], ["Zn", "3b", 0, 0, 0.5], ["Zn", "18h", 0.1653, 0.8347, 0.2492]], "relaxed_in": "r²SCAN", "starting_structure": "a calculated one from the Alexandria database"}, "ground_state": {"method": "r²SCAN", "program": "dft", "energy_above_hull_meV_per_atom": 67, "magnetic_order": "none"}, "notes_on_the_results": {"notes": ["At La2, a coarser mesh of k-points changes the gradient by 13%.", "At Mg, Zn1 and Zn2, a coarser mesh of k-points may change the gradient by up to a quarter, or by 0.04 × 10²¹ V/m² where it is small."]}, "run_times": {"this_property": ["r²SCAN single point with electric field gradients (12 atoms, 864 k-points): 16 s on 16 vCPUs (AMD EPYC).", "r²SCAN single point with electric field gradients (12 atoms, 392 k-points): 27 s on 4 vCPUs (AMD EPYC).", "Together these used 6.1 vCPU-minutes."]}}